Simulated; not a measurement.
{"formula": "MgIr6P4", "space_group": "P-6m2", "property": "electric field gradients and quadrupole couplings", "method": {"name": "r²SCAN", "program": "dft", "known_error": "These runs use's own PAW data, which differ from the ground state's."}, "notes": ["The gradients are for atoms at rest. Vzz is the tensor's principal value of largest size. A coupling is the size of eQVzz/h, for the isotope's tabulated quadrupole moment Q (Stone, IAEA, INDC(NDS)-0833, 2021). A site's number counts its element's sites in the structure's order.", "Spin–orbit coupling is left out, which can move the gradients at and beside Ir. In our tests it moved some heavy elements' by next to nothing, and Bi's in Bi₂Se₃ by over half."], "caution": "Some of these results are doubtful; see the notes after them.", "structure": {"cell": {"a": 7.008, "c": 3.649}, "sites": [["Mg", "1a", 0, 0, 0], ["Ir", "3j", 0.5311, 0.4689, 0], ["Ir", "3k", 0.1896, 0.8104, 0.5], ["P", "1c", "1/3", "2/3", 0], ["P", "3k", 0.8146, 0.1854, 0.5]], "relaxed_in": "r²SCAN", "starting_structure": "a calculated one from the Alexandria database"}, "values": {"sites": {"Mg": {"Vzz_1e21_V_per_m2": -0.17, "asymmetry": 0.0, "isotope": "25Mg", "quadrupole_coupling_size_MHz": 0.832, "highest_NQR_line_MHz": 0.25}, "Ir1": {"Vzz_1e21_V_per_m2": -2.15, "asymmetry": 0.44, "Vzz_axis": "at right angles to c (towards a neighbouring P)", "isotope": "191Ir", "quadrupole_coupling_size_MHz": 42.5, "highest_NQR_line_MHz": 21.9}, "Ir2": {"Vzz_1e21_V_per_m2": -8.52, "asymmetry": 0.2, "Vzz_axis": "at right angles to c", "isotope": "191Ir", "quadrupole_coupling_size_MHz": 168, "highest_NQR_line_MHz": 84.6}, "P1": {"Vzz_1e21_V_per_m2": -0.02}, "P2": {"Vzz_1e21_V_per_m2": -3.6, "asymmetry": 0.06}}}, "ground_state": {"method": "r²SCAN", "program": "dft", "energy_above_hull_meV_per_atom": 113, "magnetic_order": "none"}, "notes_on_the_results": {"notes": ["By Löwdin's projections in the DFT code, Ir1's d orbitals hold 8.09 electrons, and dxy + dx²−y² − (dxz + dyz)/2 − dz² is +0.06, with z along the axis of Vzz; Ir2's d orbitals hold 8.20 electrons, and dxy + dx²−y² − (dxz + dyz)/2 − dz² is +0.13, with z along the axis of Vzz. These counts move charge from anions to cations, so they compare only between sites with like neighbours, and to about 0.03 electron. A positive imbalance makes Vzz more positive, but uneven p orbitals, which aren't counted, often outweigh it.", "The gradient at Ir1 and Ir2 is less sure than the known error says.", "At Mg, P1 and P2, a coarser mesh of k-points may change the gradient by up to a quarter, or by 0.04 × 10²¹ V/m² where it is small.", "At P1 the asymmetry comes out as 0.00. Only Vzz is given as a value, and it shows only that the gradient is near zero, since in a metal so small a one may be mostly the k-mesh's noise."]}, "run_times": {"this_property": ["r²SCAN single point with electric field gradients (11 atoms, 1,377 k-points): 1.9 min on 4 vCPUs (Intel Xeon).", "r²SCAN single point with electric field gradients on a coarser k-mesh as a check (11 atoms, 686 k-points): 14 s on 4 vCPUs (AMD EPYC).", "r²SCAN single point (11 atoms, 686 k-points): 41 s on 4 vCPUs (Intel Xeon).", "Together these used 11 vCPU-minutes."]}}